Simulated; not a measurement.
{"material": "KTaO₃/LaAl₀.₅Y₀.₅O₃ on SrSnO₃(001)", "family": "junctions of perovskite oxides", "design": {"substrate": "SrSnO3", "face": "001", "first": "KTaO3", "second": "LaAl0.5Y0.5O3"}, "junction": "KTaO₃/LaAl₀.₅Y₀.₅O₃ on SrSnO₃(001)", "structure": "perovskite", "substrate": "SrSnO₃", "face": "(001)", "method": {"program": "dft", "version": "0.2.0 for most permittivities and relaxations of superlattices", "settings": "PAW at 520 eV. Each layer is relaxed in r²SCAN as a strained bulk crystal. Its band edges are those of a dielectric-dependent hybrid, which is PBE0 with its share of exact exchange set once to the inverse of the layer's electronic permittivity in r²SCAN. r²SCAN adds the shifts from a finer k-mesh and from spin–orbit coupling. The potentials at the atoms of an r²SCAN superlattice line up the two layers, whose middles are held while the interfaces relax, and the barriers are the mean of its two interfaces'."}, "check_against_measurements": {"summary": "The barrier for holes was compared with five measured junctions (Schafranek et al., 2011; Treske et al., 2015; Baniecki et al., 2017; Kim et al., 2019; Hoffmann et al., 2026), which are too few for a verdict. Two of the five are photoemission values that their authors think 0.3 and 0.4 eV too small, and two more junctions were left out since laboratories disagree. Its mean error was 0.58 eV in a value, more than the measured values' mean size of 0.34 eV, and 0.43 eV in a change between two junctions, which beats predicting no change (0.73 eV) only through one of the five. Two barriers calculated as 1.1 eV were measured as 0.16 and 0.30 eV, and one calculated as −0.54 eV as 0.15 eV. HSE06, which hadn't been chosen beforehand, did better on the same five, with 0.37 eV in a value and 0.16 eV in a change. The barrier for electrons did worse than predicting no change, with a mean error of 1.2 eV on six junctions, whose values were derived from valence offsets and gaps, or from tunnelling fits that their authors call underestimates (Kim et al., 2017 and 2019; Cho et al., 2021). Alloys and the gaps are unchecked.", "properties": {"barrier for holes": {"bar": "missed, with too few cases, an error in a change of 0.43 eV, against a bar of 0.35 and 0.73 for predicting no change, and an error in a value of 0.58 eV, against a bar of 0.17", "least_change_taken_as_resolved": "0.75 eV"}}, "failed": {"barrier for electrons": "an error in a change of 0.83 eV, against a bar of 0.13 and 0.27 for predicting no change"}}, "warnings": "An alloy is one small ordered cell, the interfaces are undoped, and the atoms don't vibrate. Whether a layer could be grown, or would relax its strain, separate or take another structure, is untested. Each bulk layer keeps a centre of inversion, so a ferroelectric is calculated unpolarised. The superlattice's free planes can polarise. In five junctions with a titanate, barring their moves in the plane changed the r²SCAN line-up by up to 0.05 eV. Relaxed in the DFT code's r²SCAN, eleven alloys' lattice constants lay from 0.1% below to 0.8% above the interpolated ones, so an alloy's strains can be out by that much. Two B cations in equal amounts are in rock-salt order, whose gap may be far from a random alloy's. The layers share an AO plane at one interface and a BO₂ plane at the other, and the barriers are the mean of the two. Those planes leave no charge even where the cations' valences differ, so any electron gas is left out.", "definitions": "The barrier for electrons is the second layer's conduction edge less the first's, and that for holes is the first's valence edge less the second's. Of the four methods, the last is the result, and the only one that the check against measurements speaks of. The substrate only sets the lattice in the plane. Strain is positive under tension, against a lattice that in an alloy is interpolated linearly between calculated ones.", "barriers_from_the_first_layer_into_the_second_eV": {"r²SCAN": {"electrons": 2.441, "holes": -0.133}, "HSE06": {"electrons": 2.745, "holes": -0.086}, "dielectric-dependent hybrid": {"electrons": 2.818, "holes": 0.077}, "that hybrid with spin–orbit coupling": {"electrons": 2.964, "holes": 0.069}}, "calculated_alignment": "between straddling and staggered, as one barrier is under 0.1 eV", "layers": [{"material": "KTaO₃", "is_an_ordered_model_of_an_alloy": false, "strains_along_the_cell_vectors_in_the_plane_percent": [1.42, 1.42], "principal_strains_in_the_plane_percent": [1.42, 1.42], "strain_along_the_growth_percent": -0.49, "mean_bonds_A": {"Ta–O": 2.011}, "mean_B_O_B_angles_degrees": {"in the plane": 180.0, "across the plane": 180.0}, "electronic_permittivity_r2scan": 4.95, "share_of_exact_exchange": 0.202, "orbitals_of_the_edges_r2scan": {"valence": {"O 2p": 1.0}, "conduction": {"Ta 5d": 1.0}}, "gap_eV": {"r²SCAN": 2.524, "HSE06": 3.469, "dielectric-dependent hybrid": 3.796, "that hybrid with spin–orbit coupling": 3.658}, "structure_before_relaxing_A": {"symbols": ["O", "O", "O", "O", "O", "O", "O", "O", "O", "O", "O", "O", "Ta", "Ta", "Ta", "Ta", "K", "K", "K", "K"], "cell": [[5.723, 0.0, 0.0], [0.0, 5.723, 0.0], [0.0, 0.0, 7.912882]], "positions": [[1.287675, 1.573825, -0.197832], [4.149175, 1.287675, 0.197832], [1.573825, 4.435325, -0.197832], [4.435325, 4.149175, 0.197832], [0.286135, 0.0, 1.97822], [2.575365, 2.8615, 1.97822], [1.287675, 1.573825, 4.154273], [4.149175, 1.287675, 3.758609], [1.573825, 4.435325, 4.154273], [4.435325, 4.149175, 3.758609], [-0.286135, 0.0, 5.934661], [3.147635, 2.8615, 5.934661], [0.0, 0.0, 0.0], [2.8615, 2.8615, 0.0], [0.0, 0.0, 3.956441], [2.8615, 2.8615, 3.956441], [2.8615, 0.0, 1.97822], [0.0, 2.8615, 1.97822], [2.8615, 0.0, 5.934661], [0.0, 2.8615, 5.934661]]}, "structure_after_relaxing_A": {"symbols": ["O", "O", "O", "O", "O", "O", "O", "O", "O", "O", "O", "O", "Ta", "Ta", "Ta", "Ta", "K", "K", "K", "K"], "cell": [[5.723, 0.0, 0.0], [0.0, 5.723, 0.0], [0.0, 0.0, 7.941116]], "positions": [[1.430734, 1.430752, 7.94092], [4.292234, 1.430748, 0.000196], [1.430766, 4.292252, 7.94092], [4.292266, 4.292248, 0.000196], [0.000308, 1.4e-05, 1.985279], [2.861192, 2.861514, 1.985279], [1.430734, 1.430752, 3.970755], [4.292234, 1.430748, 3.970362], [1.430766, 4.292252, 3.970755], [4.292266, 4.292248, 3.970362], [5.722692, -1.4e-05, 5.955837], [2.861808, 2.861486, 5.955837], [0.0, -0.0, 0.0], [2.8615, 2.8615, 0.0], [0.0, -0.0, 3.970558], [2.8615, 2.8615, 3.970558], [2.861526, -7.7e-05, 1.985279], [-2.6e-05, 2.861423, 1.985279], [2.861474, 7.7e-05, 5.955837], [2.6e-05, 2.861577, 5.955837]]}}, {"material": "LaAl₀.₅Y₀.₅O₃", "is_an_ordered_model_of_an_alloy": true, "strains_along_the_cell_vectors_in_the_plane_percent": [0.72, 0.72], "principal_strains_in_the_plane_percent": [0.72, 0.72], "strain_along_the_growth_percent": -0.0, "mean_bonds_A": {"Al–O": 1.945, "Y–O": 2.231}, "mean_B_O_B_angles_degrees": {"in the plane": 151.1, "across the plane": 148.7}, "electronic_permittivity_r2scan": 4.36, "share_of_exact_exchange": 0.23, "orbitals_of_the_edges_r2scan": {"valence": {"O 2p": 0.946, "La 5p": 0.024, "La 5d": 0.019, "La 4f": 0.008}, "conduction": {"O 2s": 0.016, "O 2p": 0.041, "Al 3p": 0.011, "Y 4d": 0.198, "La 5d": 0.236, "La 4f": 0.496}}, "gap_eV": {"r²SCAN": 4.832, "HSE06": 6.128, "dielectric-dependent hybrid": 6.691, "that hybrid with spin–orbit coupling": 6.692}, "structure_before_relaxing_A": {"symbols": ["O", "O", "O", "O", "O", "O", "O", "O", "O", "O", "O", "O", "Al", "Y", "Y", "Al", "La", "La", "La", "La"], "cell": [[5.723, 0.0, 0.0], [0.0, 5.723, 0.0], [0.0, 0.0, 8.000412]], "positions": [[1.287675, 1.573825, -0.200024], [4.149175, 1.287675, 0.200024], [1.573825, 4.435325, -0.200024], [4.435325, 4.149175, 0.200024], [0.28613, 0.0, 2.000103], [2.57537, 2.8615, 2.000103], [1.287675, 1.573825, 4.20023], [4.149175, 1.287675, 3.800182], [1.573825, 4.435325, 4.20023], [4.435325, 4.149175, 3.800182], [-0.28613, 0.0, 6.000309], [3.14763, 2.8615, 6.000309], [0.0, 0.0, 0.0], [2.8615, 2.8615, 0.0], [0.0, 0.0, 4.000206], [2.8615, 2.8615, 4.000206], [2.8615, 0.0, 2.000103], [0.0, 2.8615, 2.000103], [2.8615, 0.0, 6.000309], [0.0, 2.8615, 6.000309]]}, "structure_after_relaxing_A": {"symbols": ["O", "O", "O", "O", "O", "O", "O", "O", "O", "O", "O", "O", "Al", "Y", "Y", "Al", "La", "La", "La", "La"], "cell": [[5.723, 0.0, 0.0], [0.0, 5.723, 0.0], [0.089362, 0.0, 8.034969]], "positions": [[1.173478, 1.575209, 7.622479], [4.190589, 1.112588, 0.399279], [1.621774, 4.610412, 7.63569], [4.638885, 4.147791, 0.412491], [0.561007, 0.150338, 1.855032], [2.345174, 3.011838, 2.162453], [1.37377, 1.748912, 4.416764], [3.990297, 1.286291, 3.604994], [1.822066, 4.436709, 4.429975], [4.438592, 3.974088, 3.618205], [5.251355, -0.150338, 6.179938], [3.467188, 2.711162, 5.872517], [-0.0, 0.0, -0.0], [2.8615, 2.8615, -0.0], [0.044681, 0.0, 4.017485], [2.906181, 2.8615, 4.017485], [2.942164, -0.210534, 2.024569], [-0.035983, 2.650966, 1.992916], [2.870198, 0.210534, 6.0104], [0.125345, 3.072034, 6.042054]]}}], "superlattice": {"thicknesses_A": {"KTaO₃": 21.8, "LaAl₀.₅Y₀.₅O₃": 26.1}, "atoms_held": [1, 3, 6, 8, 11, 14, 17, 20, 23, 26, 29, 31, 34, 36, 39, 42, 45, 48, 51, 53, 56, 59, 63, 66, 70, 73, 76, 79, 82, 85, 89, 92, 95, 98, 102, 105, 108, 111, 115, 118], "structure_before_relaxing_A": {"symbols": ["O", "O", "O", "O", "O", "O", "O", "O", "O", "O", "O", "O", "O", "O", "O", "O", "O", "O", "O", "O", "O", "O", "O", "O", "O", "O", "O", "O", "O", "O", "O", "O", "O", "Ta", "Ta", "Ta", "Ta", "Ta", "Ta", "Ta", "Ta", "Ta", "Ta", "Ta", "K", "K", "K", "K", "K", "K", "K", "K", "K", "K", "K", "O", "O", "O", "O", "O", "O", "O", "O", "O", "O", "O", "O", "O", "O", "O", "O", "O", "O", "O", "O", "O", "O", "O", "O", "O", "O", "O", "O", "O", "O", "O", "O", "O", "O", "O", "O", "O", "O", "O", "Al", "Al", "Al", "Y", "Y", "Y", "Y", "Y", "Y", "Y", "Al", "Al", "Al", "La", "La", "La", "La", "La", "La", "La", "La", "La", "La", "La", "La", "La"], "cell": [[5.723, 0.0, 0.0], [0.0, 5.723, 0.0], [0.290426, 0.0, 47.951718]], "positions": [[1.72116, 1.430752, 47.951522], [1.430734, 1.430752, 7.94092], [1.430734, 1.430752, 15.882036], [4.292234, 1.430748, 7.941312], [4.292234, 1.430748, 15.882428], [1.721192, 4.292252, 47.951522], [1.430766, 4.292252, 7.94092], [1.430766, 4.292252, 15.882036], [4.292266, 4.292248, 7.941312], [4.292266, 4.292248, 15.882428], [5.723308, 1.4e-05, 1.985279], [5.723308, 1.4e-05, 9.926395], [5.723308, 1.4e-05, 17.867511], [2.861192, 2.861514, 1.985279], [2.861192, 2.861514, 9.926395], [2.861192, 2.861514, 17.867511], [1.430734, 1.430752, 3.970755], [1.430734, 1.430752, 11.911871], [1.430734, 1.430752, 19.852987], [4.292234, 1.430748, 3.970362], [4.292234, 1.430748, 11.911478], [4.292234, 1.430748, 19.852594], [1.430766, 4.292252, 3.970755], [1.430766, 4.292252, 11.911871], [1.430766, 4.292252, 19.852987], [4.292266, 4.292248, 3.970362], [4.292266, 4.292248, 11.911478], [4.292266, 4.292248, 19.852594], [5.722692, 5.722986, 5.955837], [5.722692, 5.722986, 13.896953], [2.861808, 2.861486, 5.955837], [2.861808, 2.861486, 13.896953], [2.861808, 2.861486, 21.838069], [0.0, 0.0, -0.0], [5.723, 0.0, 7.941116], [5.723, 0.0, 15.882232], [2.8615, 2.8615, 7.941116], [2.8615, 2.8615, 15.882232], [5.723, 0.0, 3.970558], [5.723, 0.0, 11.911674], [5.723, 0.0, 19.85279], [2.8615, 2.8615, 3.970558], [2.8615, 2.8615, 11.911674], [2.8615, 2.8615, 19.85279], [2.861526, 5.722923, 1.985279], [2.861526, 5.722923, 9.926395], [2.861526, 5.722923, 17.867511], [5.722974, 2.861423, 1.985279], [5.722974, 2.861423, 9.926395], [5.722974, 2.861423, 17.867511], [2.861474, 7.7e-05, 5.955837], [2.861474, 7.7e-05, 13.896953], [5.723026, 2.861577, 5.955837], [5.723026, 2.861577, 13.896953], [5.723026, 2.861577, 21.838069], [1.106456, 1.575209, 23.434321], [1.195818, 1.575209, 31.46929], [1.28518, 1.575209, 39.504259], [4.212929, 1.112588, 24.24609], [4.302291, 1.112588, 32.281059], [4.391653, 1.112588, 40.316028], [4.190589, 1.112588, 0.399279], [1.554752, 4.610412, 23.447532], [1.644114, 4.610412, 31.482501], [1.733476, 4.610412, 39.51747], [4.661225, 4.147791, 24.259302], [4.750587, 4.147791, 32.294271], [4.839949, 4.147791, 40.32924], [4.638885, 4.147791, 0.412491], [0.583347, 0.150338, 25.701843], [0.672709, 0.150338, 33.736812], [0.762071, 0.150338, 41.771781], [2.367514, 3.011838, 26.009264], [2.456876, 3.011838, 34.044233], [2.546238, 3.011838, 42.079202], [1.39611, 1.748912, 28.263575], [1.485472, 1.748912, 36.298544], [1.574834, 1.748912, 44.333513], [4.012637, 1.286291, 27.451805], [4.101999, 1.286291, 35.486774], [4.191361, 1.286291, 43.521743], [1.844406, 4.436709, 28.276786], [1.933768, 4.436709, 36.311755], [2.02313, 4.436709, 44.346724], [4.460932, 3.974088, 27.465016], [4.550294, 3.974088, 35.499985], [4.639656, 3.974088, 43.534954], [5.184333, 5.572662, 21.99178], [5.273695, 5.572662, 30.026749], [5.363057, 5.572662, 38.061718], [5.452419, 5.572662, 46.096687], [3.489528, 2.711162, 29.719328], [3.57889, 2.711162, 37.754297], [3.668252, 2.711162, 45.789266], [5.74534, 0.0, 23.846811], [5.834702, 0.0, 31.88178], [5.924064, 0.0, 39.916749], [2.88384, 2.8615, 23.846811], [2.973202, 2.8615, 31.88178], [3.062564, 2.8615, 39.916749], [2.8615, 2.8615, -0.0], [5.790021, 0.0, 27.864296], [5.879383, 0.0, 35.899265], [5.968745, 0.0, 43.934234], [2.928521, 2.8615, 27.864296], [3.017883, 2.8615, 35.899265], [3.107245, 2.8615, 43.934234], [2.964504, 5.512466, 25.87138], [3.053866, 5.512466, 33.906349], [3.143228, 5.512466, 41.941318], [5.709357, 2.650966, 25.839727], [5.798719, 2.650966, 33.874696], [5.888081, 2.650966, 41.909665], [2.803176, 0.210534, 21.822242], [2.892538, 0.210534, 29.857211], [2.9819, 0.210534, 37.89218], [3.071262, 0.210534, 45.927149], [5.870685, 3.072034, 29.888865], [0.237047, 3.072034, 37.923834], [0.326409, 3.072034, 45.958803]]}, "structure_after_relaxing_A": {"symbols": ["O", "O", "O", "O", "O", "O", "O", "O", "O", "O", "O", "O", "O", "O", "O", "O", "O", "O", "O", "O", "O", "O", "O", "O", "O", "O", "O", "O", "O", "O", "O", "O", "O", "Ta", "Ta", "Ta", "Ta", "Ta", "Ta", "Ta", "Ta", "Ta", "Ta", "Ta", "K", "K", "K", "K", "K", "K", "K", "K", "K", "K", "K", "O", "O", "O", "O", "O", "O", "O", "O", "O", "O", "O", "O", "O", "O", "O", "O", "O", "O", "O", "O", "O", "O", "O", "O", "O", "O", "O", "O", "O", "O", "O", "O", "O", "O", "O", "O", "O", "O", "O", "Al", "Al", "Al", "Y", "Y", "Y", "Y", "Y", "Y", "Y", "Al", "Al", "Al", "La", "La", "La", "La", "La", "La", "La", "La", "La", "La", "La", "La", "La"], "cell": [[5.723, 0.0, 0.0], [0.0, 5.723, 0.0], [0.290426, 0.0, 47.951718]], "positions": [[1.384321, 1.536502, 47.446007], [1.430734, 1.430752, 7.94092], [1.416017, 1.405389, 15.864177], [4.292234, 1.430748, 7.941312], [4.298456, 1.403605, 15.90063], [1.814078, 4.602317, 47.416799], [1.430766, 4.292252, 7.94092], [1.435511, 4.261859, 15.859946], [4.292266, 4.292248, 7.941312], [4.272248, 4.261068, 15.898916], [5.837358, 0.022791, 1.954167], [5.723308, 1.4e-05, 9.926395], [5.777688, -0.04788, 17.863385], [2.696286, 2.873127, 2.133632], [2.861192, 2.861514, 9.926395], [2.782489, 2.819665, 17.853312], [1.410364, 1.399504, 4.055444], [1.430734, 1.430752, 11.911871], [1.447164, 1.362429, 19.980367], [4.285005, 1.429532, 3.97514], [4.292234, 1.430748, 11.911478], [4.280539, 1.393182, 19.72682], [1.399843, 4.309166, 4.052351], [1.430766, 4.292252, 11.911871], [1.479817, 4.313007, 20.004487], [4.287101, 4.286609, 3.974501], [4.292266, 4.292248, 11.911478], [4.260699, 4.292721, 19.780918], [5.687348, 5.722573, 5.97159], [5.722692, 5.722986, 13.896953], [2.84754, 2.863214, 5.992672], [2.861808, 2.861486, 13.896953], [3.081601, 2.679107, 21.695387], [-0.090306, -0.00408, 0.008331], [5.723, 0.0, 7.941116], [5.721189, 0.09957, 15.894647], [2.8615, 2.8615, 7.941116], [2.849172, 2.960774, 15.861282], [5.836665, -0.008395, 4.019896], [5.723, 0.0, 11.911674], [5.663578, 0.094281, 19.896115], [2.971603, 2.852679, 3.998145], [2.8615, 2.8615, 11.911674], [2.860315, 2.968122, 19.816048], [2.879681, 5.702952, 2.094818], [2.861526, 5.722923, 9.926395], [2.837797, 5.77313, 17.828435], [5.743303, 2.828177, 2.093509], [5.722974, 2.861423, 9.926395], [5.71609, 2.907271, 17.844232], [2.891661, -0.00326, 5.990082], [2.861474, 7.7e-05, 13.896953], [5.748797, 2.858689, 5.991481], [5.723026, 2.861577, 13.896953], [5.74953, 2.945779, 21.919785], [1.316674, 1.424551, 23.604729], [1.195818, 1.575209, 31.46929], [1.29238, 1.572078, 39.477005], [4.309031, 1.129366, 24.14046], [4.302291, 1.112588, 32.281059], [4.396359, 1.116339, 40.282163], [4.040791, 1.045925, -0.002752], [1.65044, 4.629157, 23.551404], [1.644114, 4.610412, 31.482501], [1.731784, 4.601483, 39.494826], [4.663304, 4.236352, 24.242901], [4.750587, 4.147791, 32.294271], [4.834126, 4.150496, 40.300583], [4.700566, 4.021717, 0.019405], [0.575291, 0.112606, 25.762762], [0.672709, 0.150338, 33.736812], [0.771091, 0.149086, 41.689796], [2.392145, 3.035394, 26.031113], [2.456876, 3.011838, 34.044233], [2.546821, 3.002989, 42.025278], [1.412586, 1.76644, 28.26866], [1.485472, 1.748912, 36.298544], [1.559836, 1.738022, 44.231448], [4.030234, 1.308335, 27.43944], [4.101999, 1.286291, 35.486774], [4.187015, 1.278168, 43.465313], [1.864499, 4.453708, 28.292227], [1.933768, 4.436709, 36.311755], [2.013725, 4.434556, 44.23299], [4.488701, 3.978779, 27.469028], [4.550294, 3.974088, 35.499985], [4.643248, 3.954974, 43.47849], [5.441561, 5.704574, 21.801071], [5.272086, 5.575588, 30.040423], [5.363057, 5.572662, 38.061718], [5.480449, 5.590695, 45.920999], [3.504324, 2.717074, 29.724828], [3.57889, 2.711162, 37.754297], [3.607784, 2.717364, 45.705402], [5.846314, -0.00799, 23.921264], [5.834702, 0.0, 31.88178], [5.924325, 0.000163, 39.876681], [2.917387, 2.867333, 23.894387], [2.973202, 2.8615, 31.88178], [3.064741, 2.859262, 39.88545], [2.835247, 2.90757, -0.017457], [5.797157, 0.019786, 27.884931], [5.879383, 0.0, 35.899265], [5.979213, -0.015053, 43.806631], [2.951947, 2.8808, 27.873514], [3.017883, 2.8615, 35.899265], [3.08596, 2.865712, 43.86286], [2.9779, 5.553863, 25.85479], [3.053866, 5.512466, 33.906349], [3.140968, 5.506691, 41.880978], [5.749831, 2.69657, 25.821704], [5.798719, 2.650966, 33.874696], [5.894141, 2.646383, 41.851282], [2.79084, 0.180807, 21.99652], [2.896984, 0.216989, 29.862376], [2.9819, 0.210534, 37.89218], [3.075235, 0.25084, 45.805661], [5.8793, 3.083422, 29.884534], [0.237047, 3.072034, 37.923834], [0.255874, 3.047889, 45.829321]]}}, "run_times": ["r²SCAN relaxation of a strained layer in the DFT code, 4 runs (20 atoms): 31 to 60 s each on 16 vCPUs (AMD EPYC, Intel Xeon).", "r²SCAN bands and permittivity of a strained layer in the DFT code, 2 runs (20 atoms): 44 to 79 s each on 16 vCPUs (AMD EPYC).", "r²SCAN, HSE06, dielectric-dependent hybrid and spin–orbit levels of a strained layer in the DFT code, 2 runs (20 atoms): 90 to 134 s each on 16 vCPUs (AMD EPYC).", "r²SCAN relaxation of the superlattice (120 atoms): 245 s on 16 vCPUs (AMD EPYC)."]}